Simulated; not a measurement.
{"formula": "Na2ZrS3", "space_group": "C2/m", "property": "Bader charges", "method": {"name": "r²SCAN, with Bader's analysis of the density", "program": "our DFT code", "known_error": "In our tests on over 100 crystals, our DFT code's and VASP's mean charges of an element differed by 0.01 e in the median, and by about 0.3 e at most, in perchlorates, where our DFT code's match a calculation with all the electrons."}, "notes": ["A Bader charge is not an oxidation state: in a salt it's usually smaller, and in an alloy it also counts how the atoms share the space.", "Our own script averages the atoms' charges, and gives any maximum of the density on a bond between two like atoms of a non-metal or metalloid to those atoms.", "The remaining notes are on the crystal's structure and ground state.", "The gap in r²SCAN is typically 20 to 30% too narrow, by our tests."], "values": {"mean_charges_e": {"Na": 0.86, "Zr": 2.24, "S": -1.32}, "mean_basin_volumes_Å3": {"Na": 9.0, "Zr": 12.5, "S": 31.8}}, "structure": {"cell": {"a": 6.661, "b": 11.546, "c": 6.934, "beta": 108.94}, "sites": [["Na", "2a", 0, 0, 0], ["Na", "2d", 0, 0.5, 0.5], ["Na", "4g", 0, 0.3419, 0], ["Zr", "4h", 0, 0.1682, 0.5], ["S", "4i", 0.214, 0, 0.7224], ["S", "8j", 0.2442, 0.1807, 0.2771]], "relaxed_in": "r²SCAN", "starting_structure": "a calculated one from the Materials Project"}, "ground_state": {"method": "r²SCAN", "program": "our DFT code", "energy_above_hull_meV_per_atom": 0, "magnetic_order": "none"}, "run_times": {"this_property": ["Our DFT code, r²SCAN single point with Bader charges (12 atoms, 180 k-points): 31 s on 4 vCPUs (Intel Xeon)."]}}